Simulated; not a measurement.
{"formula": "Rb6H5I", "space_group": "C2/m", "property": "refractive index and optical absorption", "method": {"name": "r²SCAN+rVV10 by independent particles, moved to HSE06's gap, without excitons, local fields, phonons or spin–orbit coupling", "program": "dft", "known_error": "In our tests on 54 crystals with direct gaps over 1.2 eV, it missed the refractive index measured below the gap by 3% on average, while Abbe numbers were about a quarter too high, and absorption near the edge was often only half the measured."}, "notes": ["The onsets rest on HSE06's gap, which is too narrow in such halides, and leave out excitons, which lower a real edge and so take back part of that error. In our tests on five, that gap lay from 1.5 eV under the measured edge of absorption to 0.3 above it.", "Coordinates of k are in the reciprocal axes of the conventional cell.", "The remaining notes are on the crystal's structure and ground state.", "The gap in r²SCAN+rVV10 is typically 20 to 30% too narrow, by our tests."], "structure": {"cell": {"a": 7.733, "b": 13.308, "c": 7.654, "beta": 109.88}, "sites": [["Rb", "4i", 0.2303, 0, 0.7847], ["Rb", "8j", 0.2187, 0.1877, 0.2436], ["H", "2a", 0, 0, 0], ["H", "4g", 0, 0.3368, 0], ["H", "4h", 0, 0.1689, 0.5], ["I", "2d", 0, 0.5, 0.5]], "relaxed_in": "r²SCAN+rVV10", "starting_structure": "a calculated one from the Alexandria database"}, "values": {"refractive_index_at_long_wavelengths": 1.63, "electronic_permittivity": 2.67, "refractive_index_at_589_nm": 1.68, "birefringence_at_long_wavelengths": 0.004, "birefringence_at_589_nm": 0.005, "abbe_number": 19, "onset_of_direct_absorption_at_1_per_μm_eV": 4.52, "onset_above_band_gap_eV": 0.04, "onset_of_direct_absorption_at_10_per_μm_eV": 4.58, "direct_absorption_at_589_nm_per_μm": 0, "efficiency_of_an_ideal_solar_cell_0.5_μm_thick_by_direct_absorption_percent": 0.0}, "ground_state": {"method": "r²SCAN+rVV10", "program": "dft", "energy_above_hull_meV_per_atom": 44, "magnetic_order": "none"}, "notes_on_the_results": {"notes": ["Every transition is moved up by 0.66 eV, which makes the least direct gap 4.52 eV, as in HSE06. The band gap in HSE06 is 4.48 eV, and without phonons nothing is absorbed between the two.", "The transition across r²SCAN+rVV10's least direct gap, at the zone-boundary point k = (0, 1, 0), is allowed: its Kane energy 2|p|²/m is 1.51 eV, as a mean over polarisations.", "The polarisations' onsets lie close together: their spread, from where one reaches 1 per μm to where all do, is 0.02 eV.", "Up to 12 eV, the mean ε₂, smoothed by 0.1 eV, has peaks of 3.6 at 5.1 eV, 2.4 at 6.7 eV, 2.7 at 7.6 eV and 1.6 at 10.2 eV."]}, "run_times": {"this_property": ["HSE06 single point with band energies (12 atoms, 20 k-points, bands at 3 k-points): 10 s on 16 vCPUs (Intel Xeon).", "r²SCAN+rVV10 single point with independent-particle optics (12 atoms, 60 k-points, 103 bands, k·p interpolation between the k-points): 61 s on 4 vCPUs (Intel Xeon).", "r²SCAN+rVV10 single point with independent-particle optics (12 atoms, 60 k-points, 1 k-point for the optics, 32 empty bands): 34 s on 4 vCPUs (Intel Xeon).", "Together these used 9.0 vCPU-minutes."]}}